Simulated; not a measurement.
{"formula": "SeO2", "space_group": "Pmc2_1", "property": "lattice thermal conductivity", "of": {"temperature_K": 600}, "method": {"name": "the phonons' Boltzmann equation with three-phonon, four-phonon and isotope scattering, and wave-like tunnelling between branches, on forces from r²SCAN+rVV10", "program": "The DFT code, phono3py 4.13 and FourPhonon 1.3, with our own scripts for the force constants", "known_error": "In our tests near 300 K, some in PBEsol, crystals that were too anharmonic for this method or had imaginary modes came out at 0.3 to 4 times the measured value."}, "notes": ["An element's sites are numbered in the order in which the structure lists them.", "Wavevectors q are in the reciprocal axes of the conventional cell.", "The remaining notes are on the crystal's structure and ground state.", "A crystal with this formula and space group has been made, but this one began from another, predicted structure, and needn't have the same arrangement of atoms.", "The gap in r²SCAN+rVV10 is typically 20 to 30% too narrow, by our tests."], "caution": "Some of these results are doubtful; see the notes after them.", "structure": {"cell": {"a": 5.081, "b": 4.496, "c": 14.603}, "sites": [["Se", "2a", 0, -0.0423, 0], ["Se", "2a", 0, 0.5254, 0.2521], ["Se", "2b", 0.5, 0.0875, 0.8103], ["Se", "2b", 0.5, 0.335, 0.0629], ["O", "2a", 0, 0.1737, 0.2781], ["O", "2a", 0, 0.3976, 0.52], ["O", "2b", 0.5, -0.0574, 0.9124], ["O", "2b", 0.5, 0.5252, 0.6658], ["O", "4c", 0.249, 0.0593, 0.0831], ["O", "4c", 0.2502, 0.6367, 0.3327]], "relaxed_in": "r²SCAN+rVV10", "starting_structure": "a calculated one from the Alexandria database"}, "values": {"conductivity_W_per_m_K": null}, "ground_state": {"method": "r²SCAN+rVV10", "program": "dft", "energy_above_hull_meV_per_atom": 0, "magnetic_order": "none"}, "notes_on_the_results": {"notes": ["The conductivity isn't settled, since the calculation gives its phonons a mean width of 10.6% of their frequencies, which is too wide for the method, whose limit is 8%. That width may be the method's error, since the crystal has stiff bonds, with phonons up to 957 cm⁻¹, and where such bonds swing, as in a molecular ion, this method can overstate four-phonon scattering. Without four-phonon scattering, whose calculated rates are unsure once they are so high, the mean width would be 5.2%. The fitted force constants give no imaginary phonon.", "Much of the heat would pass by tunnelling between modes, which this method overestimates in a crystal of weakly bound layers, chains or molecules. The solution itself came to 1.10 W/(m K), as a mean over directions. That and the figures below may be far off, and count as no values. In our tests, crystals that were too anharmonic mostly came out at 0.4 to 0.9 times their measured conductivities, but CuI at 4 times. The force constants were fitted to the forces in 70 randomly displaced supercells, with Born charges found by perturbation theory with r²SCAN.", "By direction, the solution came to 1.90 W/(m K) along a, 0.88 along b and 0.51 along c. The lowest isn't settled, since much of it is tunnelling between modes, which this method overestimates across weakly bound layers or chains. The middle principal value, 0.88, may be too high, since 56% of it is tunnelling between modes, which this method overestimates across weakly bound chains or molecules.", "The heat capacity is 2.73 MJ/(m³ K). In displacements as large as classical thermal motion's, the cubic forces are 21% of the harmonic ones. The strongest bonds set that figure, which says little of a loosely held atom. Over all the modes, most of which carry little heat, the phonons' widths are on average 10.6% of their frequencies, and would be 5.2% without four-phonon scattering. Four-phonon collisions make 35% of the scattering of those that carry the heat.", "Half of the heat is carried by phonons below 122 cm⁻¹, and nine tenths below 624, in a spectrum that reaches 957 and whose widest gap runs from 354 to 494. Half is carried by free paths of over 0.76 nm, in modes that hold 7.0% of the heat capacity. Half is carried by phonons that are faster than 2.1 km/s, and half by those that live longer than 0.37 ps. These medians follow whichever modes still carry the heat, so more scattering can raise them.", "By frequency, in steps of 100 cm⁻¹ from zero, the shares of the heat are 47, 13, 9, 4, 0, 13 and 11%, with 3% above 700. By branch, counted from the lowest at each wavevector, the first 6 carry 10, 7, 6, 5, 4 and 2%, and the other 66 together 66%.", "These are the 8 modes with the largest shares of the heat on this mesh of 243 wavevectors, each with its number of equivalent wavevectors, its frequency, speed and lifetime, and their joint share: branch 3 at q = (0, 1/9, 0), ×2, 27 cm⁻¹, 3.3 km/s, 6.1 ps, 2.3%; branch 4 at q = (1/9, 1/9, 0), ×4, 43 cm⁻¹, 3.7 km/s, 2.2 ps, 1.7%; branch 2 at q = (1/9, 1/9, 0), ×4, 29 cm⁻¹, 2.7 km/s, 4.1 ps, 1.6%; branch 2 at q = (1/9, 0, 0), ×2, 16 cm⁻¹, 2.7 km/s, 6.8 ps, 1.5%; branch 1 at q = (1/9, 0, 1/3), ×4, 19 cm⁻¹, 2.4 km/s, 4.2 ps, 1.3%; branch 5 at q = (1/9, 0, 1/3), ×4, 43 cm⁻¹, 2.7 km/s, 3.2 ps, 1.3%; branch 1 at q = (1/9, 0, 0), ×2, 15 cm⁻¹, 2.2 km/s, 8.2 ps, 1.2%; branch 1 at q = (1/9, 1/9, 1/3), ×8, 24 cm⁻¹, 2.0 km/s, 2.7 ps, 1.0%. The modes nearest Γ also stand for the longer waves that the mesh misses, so their shares, and those of the lowest frequencies, depend on the mesh. The four-phonon rates are sampled at random, so the lifetime and share of a mode that is scattered mostly that way can be far off.", "It would be 41% higher without four-phonon scattering, 1% higher with one isotope of each element, and the same by relaxation times, which treat every collision as resisting the flow. Tunnelling between modes gives 47% of it, or 0.51 W/(m K), which is left out of the shares of the heat above. Our own correction for the longest sound waves, which phono3py's mesh samples poorly, gives 4% of the conductivity. In grains of 100 nm, whose walls scatter every phonon, it is 1.08 W/(m K), or 98% as much. That includes 0.51 W/(m K) of tunnelling, which was calculated again with the walls' scattering added to the modes' widths. Of the heat in those grains, tunnelling aside, half is carried below 138 cm⁻¹ and nine tenths below 624, and the lowest three branches carry 22%. Tunnelling isn't calculated again for the mean values without four-phonon scattering and with one isotope of each element, but is held at 0.51 W/(m K).", "By the fitted force constants, the lowest optical mode at Γ is 32 cm⁻¹, moving the atoms mostly along a, with 74% of its kinetic energy on Se (25% on Se2 and 23% on Se3) and 26% on O; and the lowest mode of the waves that double the cell, at q = (0, 0, 1/2), is 16 cm⁻¹, moving the atoms mostly along b, with 71% of its kinetic energy on Se (19% on Se3 and 18% on Se1) and 29% on O. Under 40 cm⁻¹ the fit can be off by tens of cm⁻¹, and can hide a weak instability. A mode can be low because its atoms are heavy, so these shares needn't show which atom is held most loosely.", "At 600 K its phonons are strongly damped. Heat then also shifts their frequencies, which is left out, and can change the value by a third or more. The widths and the four-phonon share may be too high, and the conductivity too low, since the crystal has stiff bonds, with phonons up to 957 cm⁻¹, and where such bonds swing, as in a molecular ion, this method can overstate four-phonon scattering.", "In its harmonic spectrum, by frozen waves, a mode at Γ or on the zone's boundary is too soft, beside the calculation's noise, to be sure of its frequency or that it's real.", "The remaining notes are on the crystal's structure and ground state.", "The crystal's relaxation moved far from the starting structure."]}, "run_times": {"this_property": ["Drawing of randomly displaced supercells: 2 s on 4 vCPUs (Intel Xeon).", "r²SCAN+rVV10 single point, 74 runs: from 5 s (72 atoms, 4 k-points) to 63 s (120 atoms, 2×2×2 k-mesh) on 16 vCPUs, summing to 16 min.", "r²SCAN DFPT permittivity and Born charges with their ground state (24 atoms, 32 k-points, further k-points of its own for the field's response): 15 s on 16 vCPUs (AMD EPYC).", "phono3py and FourPhonon, phonon Boltzmann transport with three-phonon scattering and randomly sampled four-phonon processes, after a fit of force constants to given forces (24 atoms, 243 three-phonon q-points): 8.3 min on 16 vCPUs (AMD EPYC).", "Together these used 6.4 vCPU-hours."]}}